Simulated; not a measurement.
{"material": "In(101) on MgO(110) (rock salt structure)", "family": "metal films on oxides and halides", "design": {"metal": "In(101)", "substrate": "MgO(110)"}, "interface": "In(101) on MgO(110) (rock salt structure)", "metal_structure": "body-centred tetragonal", "model": "A clean film on a clean face, at 0 K. It is strained to a common cell with at least six of its atoms to a layer, and never to a smaller one or a multiple of that, even where the two lattices match, so it usually meets the face at many different sites. The work of adhesion is the work to part them, or twice the metal's surface energy if that is less. The contact angle follows from it by the Young–Dupré equation.", "method": "r²SCAN+rVV10 with PAW at 450 eV, in the DFT code. The learned potential PET-MAD searched for the face's reconstruction and the film's placing, and DFT relaxed the lowest that it found, with the ceramic's lower half held and the film's outer layers rigid. There is no dipole correction. Each material's crystal and surface energy, and an insulator's band edges, were calculated once beforehand, and aren't among this design's timed runs.", "check_against_measurements": {"summary": "The work of adhesion was compared with published wetting, mostly read at second hand (Harding 1970, Ogino 1973, Li 1992, Gladkikh 2015, and others). Nearly all is of liquid drops, whose works were divided by 0.78, the median ratio of the liquids' measured tensions to the calculated surface energies. On 46 pairs, changes were 0.73 J/m² off, against 0.84 for predicting none, but changes of substrate alone were no better than predicting none, and Fe, Co and Ni on silica came out about 1 J/m² too low. So the least change is supported only for a change of metal. A single contact angle, fitted to all pairs, does better, at 0.60. Pairs that reacted in the laboratory were left out, though some are allowed here, such as Ti on MgO. The angle was not scored, and the height and the barrier are unchecked. Three pairs that were found later, on Y₂O₃ and BaTiO₃, were missed by 0.4 to 0.6 J/m², and leave those figures nearly as they are. Only 16 of the listed crystals were compared, so the rest are unchecked, as are films of Sb, Bi and compounds.", "properties": {"work of adhesion": {"bar": "missed, with an error in a change of 0.73 J/m² where at most 0.45 was allowed, and 73% of signs right where 80% were needed", "least_change_taken_as_resolved": "0.8 J/m²"}}, "failed": {"a work of adhesion's change between two substrates": "an error in a change of 0.68 J/m², against a bar of 0.45 and 0.60 for predicting no change"}}, "work_of_adhesion_J_per_m2": 1.03, "work_to_part_J_per_m2": 1.17, "work_to_part_before_sides_relax_J_per_m2": 1.4, "work_to_part_by_PET_MAD_J_per_m2": 0.83, "contact_angle_degrees": 0, "metal_surface_energy_J_per_m2": 0.52, "ceramic_surface_energy_mean_of_both_faces_J_per_m2": 2.67, "first_layer_above_highest_ceramic_atom_angstrom": 2.45, "first_layer_to_nearest_ceramic_atom": {"In–O": {"least_angstrom": 2.34, "mean_angstrom": 3.09}, "In–Mg": {"least_angstrom": 3.03, "mean_angstrom": 3.17}}, "in_the_top_angstrom_of_a_cell_of_the_bare_face": "1 O and 1 Mg", "area_angstrom2": 74.7, "film_principal_strains": [0.0082, -0.0254], "angle_as_laid_between_film_shortest_in_plane_bond_and_face_shortest_repeat_degrees": 90.0, "k_mesh": [4, 2, 1], "electron_barrier_with_HSE06_edges_eV": 2.81, "ceramic_HSE06_gap_on_its_mesh_eV": 6.61, "barrier_range_over_the_middle_atoms_eV": 0.26, "barrier_definition": "The bulk's HSE06 conduction edge, lined up on the electrostatic potential at the slab's middle atoms, less the slab's r²SCAN+rVV10 Fermi level. The range is the span of those atoms' line-ups. That span is between single sites of a thin, relaxed slab, and isn't the mean's error. In 173 test designs the innermost atoms alone moved the mean by at most about 0.25 eV.", "bulk_HSE06_and_r2SCAN_edges_seconds_on_16_CPUs": 3, "structure_relaxed_by_PET_MAD": {"cell_angstrom": [[5.933, 0.0, 0.0], [0.0, 12.586, 0.0], [0.0, 0.0, 29.132]], "elements": ["O", "O", "O", "O", "O", "O", "Mg", "Mg", "Mg", "Mg", "Mg", "Mg", "O", "O", "O", "O", "O", "O", "Mg", "Mg", "Mg", "Mg", "Mg", "Mg", "O", "O", "O", "O", "O", "O", "Mg", "Mg", "Mg", "Mg", "Mg", "Mg", "O", "O", "O", "O", "O", "O", "Mg", "Mg", "Mg", "Mg", "Mg", "Mg", "O", "O", "O", "O", "O", "O", "Mg", "Mg", "Mg", "Mg", "Mg", "Mg", "O", "O", "O", "O", "O", "O", "Mg", "Mg", "Mg", "Mg", "Mg", "Mg", "In", "In", "In", "In", "In", "In", "In", "In", "In", "In", "In", "In", "In", "In", "In", "In", "In", "In", "In", "In", "In", "In", "In", "In", "In", "In", "In", "In", "In", "In", "In", "In"], "positions_angstrom": [[5.93, 2.1, 5.5], [5.93, 6.295, 5.5], [5.93, 10.49, 5.5], [2.964, 2.1, 5.5], [2.964, 6.295, 5.5], [2.964, 10.49, 5.5], [5.93, 12.585, 5.569], [5.93, 4.195, 5.569], [5.93, 8.39, 5.569], [2.964, 12.585, 5.569], [2.964, 4.195, 5.569], [2.964, 8.39, 5.569], [1.481, 0.0, 6.916], [1.481, 4.196, 6.916], [1.481, 8.391, 6.916], [4.448, 0.0, 6.916], [4.448, 4.196, 6.916], [4.448, 8.391, 6.916], [1.482, 2.097, 6.87], [1.482, 6.293, 6.87], [1.482, 10.488, 6.87], [4.449, 2.097, 6.87], [4.449, 6.293, 6.87], [4.449, 10.488, 6.87], [0.0, 2.098, 8.44], [0.0, 6.293, 8.44], [0.0, 10.488, 8.44], [2.966, 2.098, 8.44], [2.966, 6.293, 8.44], [2.966, 10.488, 8.44], [0.0, 0.0, 8.44], [0.0, 4.195, 8.44], [0.0, 8.39, 8.44], [2.966, 0.0, 8.44], [2.966, 4.195, 8.44], [2.966, 8.39, 8.44], [1.483, 0.001, 9.909], [1.482, 4.194, 9.9], [1.482, 8.393, 9.9], [4.452, 0.001, 9.909], [4.451, 4.194, 9.9], [4.453, 8.393, 9.9], [1.483, 2.096, 9.891], [1.484, 6.293, 9.879], [1.484, 10.49, 9.891], [4.45, 2.096, 9.89], [4.45, 6.293, 9.88], [4.451, 10.49, 9.891], [5.933, 2.118, 11.434], [5.935, 6.294, 11.417], [5.934, 10.471, 11.435], [2.967, 2.085, 11.433], [2.969, 6.294, 11.398], [2.968, 10.505, 11.434], [5.933, 12.587, 11.409], [5.934, 4.195, 11.452], [5.935, 8.392, 11.453], [2.967, 12.587, 11.476], [2.968, 4.202, 11.397], [2.969, 8.385, 11.397], [1.428, 0.002, 12.834], [1.53, 4.206, 12.816], [1.534, 8.381, 12.816], [4.505, 0.001, 12.836], [4.403, 4.211, 12.815], [4.404, 8.379, 12.815], [1.489, 2.122, 12.83], [1.472, 6.295, 12.794], [1.488, 10.469, 12.833], [4.445, 2.128, 12.833], [4.469, 6.293, 12.798], [4.448, 10.464, 12.833], [5.949, 6.36, 15.654], [8.891, 4.472, 14.747], [5.897, 9.62, 15.666], [8.899, 8.139, 14.744], [5.926, 12.611, 14.712], [8.863, 11.068, 15.707], [5.882, 3.057, 15.662], [8.865, 14.144, 15.696], [4.473, 4.861, 18.141], [7.546, 3.345, 18.232], [4.468, 7.987, 18.129], [7.517, 6.452, 18.246], [4.572, 11.156, 18.274], [7.532, 9.559, 18.265], [4.549, 14.279, 18.285], [7.424, 12.742, 18.212], [6.192, 4.852, 20.933], [9.159, 3.279, 20.933], [6.192, 7.999, 20.933], [9.159, 6.426, 20.933], [6.192, 11.145, 20.933], [9.159, 9.572, 20.933], [6.192, 14.292, 20.933], [9.159, 12.719, 20.933], [5.011, 6.426, 23.632], [7.978, 4.853, 23.632], [5.011, 9.572, 23.632], [7.978, 7.999, 23.632], [5.011, 12.719, 23.632], [7.978, 11.145, 23.632], [5.011, 3.279, 23.632], [7.978, 14.292, 23.632]]}, "structure_relaxed_by_DFT": {"cell_angstrom": [[5.933, 0.0, 0.0], [0.0, 12.586, 0.0], [0.0, 0.0, 29.132]], "elements": ["O", "O", "O", "O", "O", "O", "Mg", "Mg", "Mg", "Mg", "Mg", "Mg", "O", "O", "O", "O", "O", "O", "Mg", "Mg", "Mg", "Mg", "Mg", "Mg", "O", "O", "O", "O", "O", "O", "Mg", "Mg", "Mg", "Mg", "Mg", "Mg", "O", "O", "O", "O", "O", "O", "Mg", "Mg", "Mg", "Mg", "Mg", "Mg", "O", "O", "O", "O", "O", "O", "Mg", "Mg", "Mg", "Mg", "Mg", "Mg", "O", "O", "O", "O", "O", "O", "Mg", "Mg", "Mg", "Mg", "Mg", "Mg", "In", "In", "In", "In", "In", "In", "In", "In", "In", "In", "In", "In", "In", "In", "In", "In", "In", "In", "In", "In", "In", "In", "In", "In", "In", "In", "In", "In", "In", "In", "In", "In"], "positions_angstrom": [[5.93, 2.1, 5.5], [5.93, 6.295, 5.5], [5.93, 10.49, 5.5], [2.964, 2.1, 5.5], [2.964, 6.295, 5.5], [2.964, 10.49, 5.5], [5.93, 12.585, 5.569], [5.93, 4.195, 5.569], [5.93, 8.39, 5.569], [2.964, 12.585, 5.569], [2.964, 4.195, 5.569], [2.964, 8.39, 5.569], [1.481, 0.0, 6.916], [1.481, 4.196, 6.916], [1.481, 8.391, 6.916], [4.448, 0.0, 6.916], [4.448, 4.196, 6.916], [4.448, 8.391, 6.916], [1.482, 2.097, 6.87], [1.482, 6.293, 6.87], [1.482, 10.488, 6.87], [4.449, 2.097, 6.87], [4.449, 6.293, 6.87], [4.449, 10.488, 6.87], [0.0, 2.098, 8.44], [0.0, 6.293, 8.44], [0.0, 10.488, 8.44], [2.966, 2.098, 8.44], [2.966, 6.293, 8.44], [2.966, 10.488, 8.44], [0.0, 0.0, 8.44], [0.0, 4.195, 8.44], [0.0, 8.39, 8.44], [2.966, 0.0, 8.44], [2.966, 4.195, 8.44], [2.966, 8.39, 8.44], [1.478, 0.0, 9.902], [1.478, 4.193, 9.895], [1.478, 8.394, 9.895], [4.447, 0.0, 9.901], [4.448, 4.193, 9.896], [4.447, 8.393, 9.896], [1.479, 2.098, 9.892], [1.48, 6.294, 9.886], [1.479, 10.489, 9.892], [4.446, 2.098, 9.892], [4.446, 6.293, 9.885], [4.446, 10.489, 9.892], [5.923, 2.114, 11.426], [5.925, 6.294, 11.414], [5.923, 10.473, 11.426], [2.957, 2.082, 11.423], [2.956, 6.294, 11.393], [2.957, 10.506, 11.424], [5.922, 12.587, 11.393], [5.923, 4.196, 11.454], [5.923, 8.392, 11.454], [2.955, 12.587, 11.468], [2.956, 4.2, 11.39], [2.956, 8.388, 11.39], [1.412, 0.001, 12.821], [1.519, 4.198, 12.808], [1.519, 8.39, 12.808], [4.494, 0.001, 12.822], [4.39, 4.201, 12.806], [4.388, 8.388, 12.807], [1.478, 2.119, 12.827], [1.455, 6.294, 12.804], [1.477, 10.471, 12.826], [4.431, 2.119, 12.824], [4.456, 6.295, 12.799], [4.432, 10.47, 12.825], [5.89, 6.321, 15.614], [8.891, 4.497, 14.732], [5.861, 9.559, 15.598], [8.886, 8.119, 14.73], [5.918, 12.599, 14.679], [8.846, 11.09, 15.637], [5.842, 3.078, 15.585], [8.848, 14.132, 15.638], [4.386, 4.853, 17.985], [7.506, 3.345, 18.094], [4.385, 7.959, 17.958], [7.502, 6.449, 18.111], [4.544, 11.144, 18.157], [7.509, 9.552, 18.132], [4.522, 14.262, 18.173], [7.322, 12.734, 18.027], [6.279, 4.843, 20.651], [9.246, 3.27, 20.651], [6.279, 7.99, 20.651], [9.246, 6.416, 20.651], [6.279, 11.136, 20.651], [9.246, 9.563, 20.651], [6.279, 14.282, 20.651], [9.246, 12.709, 20.651], [5.098, 6.416, 23.35], [8.065, 4.843, 23.35], [5.098, 9.563, 23.35], [8.065, 7.99, 23.35], [5.098, 12.709, 23.35], [8.065, 11.136, 23.35], [5.098, 3.27, 23.35], [8.065, 14.282, 23.35]]}, "work_of_adhesion_is_capped": "The calculated work to part is larger than the metal's own work of cohesion, so the work of adhesion is the latter. The work to part is the interface's, and a margin of under about 0.1 J/m² doesn't settle which would break first.", "run_times": ["search of a film's placings with PET-MAD (104 atoms): 60 s on 16 vCPUs (Intel Xeon).", "r²SCAN+rVV10 relaxation of a slab, 5 runs (32 to 104 atoms): 39 to 183 s each on 16 vCPUs (AMD EPYC, Intel Xeon).", "r²SCAN+rVV10 levels of a slab (104 atoms): 61 s on 16 vCPUs (AMD EPYC)."]}